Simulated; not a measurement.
{"property": "hyperfine couplings of a paramagnetic defect, as ESR and ENDOR would see them", "host": "wurtzite AlN", "formula": "AlN", "defect": "Ga on a site of Al next to a vacancy of N", "symbol": "Ga_Al–v_N", "charge": 0, "spin_S": "1/2", "method": "Every coupling is calculated by DFT, and not measured, in the plane-wave PAW program VASP 6.6.1 (a patched build), with the tensors as in Szász, Hornos, Marsman and Gali (Phys. Rev. B 88, 075202). Each is under its method's name: the screened hybrid HSE06; DD-PBE0, an unscreened hybrid with a share of 1/ε∞ = 0.236 of exact exchange (with ε∞ from r²SCAN in our DFT code); the meta-GGA r²SCAN; or the GGA PBEsol. With less exact exchange a trapped carrier tends to spread further. The cell has 160 sites, on r²SCAN's lattice from our DFT code, with the Γ point alone, a cutoff of 405 eV and the PAW files Al_GW, Ga_d_GW and N. The starting structure and the spin came from an earlier search over sites, shapes and spins, in r²SCAN and HSE06 in our DFT code. HSE06 relaxed it at that spin, aiming at forces under 0.05 eV/Å. Each method was then made self-consistent at that one structure and spin, from HSE06's orbitals. To show the one k-point's error, which is probably smaller in the hybrids, PBEsol was also run on a 2×2×2 Monkhorst–Pack mesh. The contact term includes VASP's perturbative term for the core's polarisation at N, which VASP finds with a GGA's potential in every method. It leaves out the frozen core's polarisation at Al and Ga. The calculation is scalar-relativistic, with no spin–orbit coupling, and so has no g shift and no orbital term. It has no vibrations either. Nuclear spins, moments and abundances are from EasySpin's table, after Stone (IAEA INDC(NDS)-0658 and 0650).", "lab_check": "For nuclei other than transition-metal guests' own, the method passed its check against 73 measured couplings of 45 centres: HSE06's median error in a coupling's size was 7%, with 65 within 30%. DD-PBE0's was 7%, r²SCAN's 10% and PBEsol's 19%. HSE06's median error in 16 measured quadrupole couplings' sizes was 8%, and 58 of 71 centres had the point group of their source's model. Signs weren't checked, and many of the measured values were read from abstracts or from others' tables. Another 8 measured centres have no finished calculation.", "known_error": "In tests in HSE06 on a few centres, the largest coupling of the atom with the most spin changed by up to 7% in a cell twice as large (5 centres, in SiC, AlN, Si₃N₄ and HfO₂), by up to 3% with a higher cutoff and finer grids (9 centres), and by under 1% when relaxed further (10). In the first two of those tests, weaker couplings changed by up to 11% and 6%. All of those were at the Γ point. For five more centres in smaller cells of InGaZnO₄, In₂O₃ and ZnO, three of them at a mean-value point, the higher cutoff and finer grids changed none by over 4%. In narrower gaps the spin reaches further, and the errors are larger: for Se⁺ in Si, in PBEsol, 512 sites on a mesh changed the nearest Si's coupling by about 20%, and a weaker one by over a factor of two. Each PAW file was tested on a few small radicals or free ions, against all-electron X2C in PySCF in the same functional, with the coupling's operator by our own code. Each isotope below has VASP's error in a for the worst test with s-like spin, and for the worst with pure p or d spin, whose a comes from polarisation alone, where there was such a test. Those errors are percentages of the all-electron HSE06 value, and a positive one lies on the side away from zero. With p or d spin, much of r²SCAN's and PBEsol's difference from HSE06 in a is this error in the core's treatment, so b and the atoms' spins compare the functionals more fairly. The field gradients weren't tested in that way. Quadrupole couplings of B, Zn, Ga, Ge and In may be somewhat off. Searching 61 defects again, with three times the random moves, found a lower state at 7 of their 183 stable charges (4%).", "definitions": "Couplings are for H = S·A·I, with the state's whole spin S, and include the sign of the isotope's magnetic moment. The isotropic part a is the contact term. The axial part b is half of the dipolar principal value of largest size, so an axial tensor has a + 2b along its axis and a − b across it. At g = 2, 28.0 MHz splits a line by 1 mT. Vzz is the electric field gradient's principal value of largest size, and η is |Vxx − Vyy|/|Vzz|. In the methods other than HSE06, b and Vzz are from the principal values whose axes lie nearest to HSE06's. An atom's spin is the net spin, in electrons, of all the space that is nearer to it than to any other atom, so a vacancy's is shared among its neighbours. The parts by angular momentum are those within its PAW sphere, which misses much of a diffuse orbital and can take in some of a neighbour's. Places are in Å from the defect's middle. They and the axes are in the Cartesian frame of the primitive cell below. A small v is a vacancy.", "notes": ["The quadrupole coupling of Al may be somewhat too small, through its PAW file."], "structure_in_HSE06": {"in_words": "One Ga lies on a 4-fold site of Al, with 3 N at 1.97 to 2.00 Å. A 4-fold site of N is empty, 1.83 Å from the Ga.", "atoms_as_element_x_y_z_spin": ["Ga -0.73 0.46 0.32 0.27", "Al 2.23 0.41 0.25 0.08", "Al 0.78 -2.24 0.21 0.12", "Al 0.78 -0.51 -2.25 0.14", "N -0.85 2.31 -0.34 0.05", "N -0.86 0.47 2.30 0.07", "N -2.38 -0.46 -0.32 0.02"]}, "spin_on_all_atoms_by_element": {"HSE06": {"Al": 0.42, "Ga": 0.27, "N": 0.31}, "DD-PBE0": {"Al": 0.43, "Ga": 0.26, "N": 0.31}, "r²SCAN": {"Al": 0.41, "Ga": 0.27, "N": 0.32}, "PBEsol": {"Al": 0.43, "Ga": 0.24, "N": 0.32}, "PBEsol on the mesh": {"Al": 0.43, "Ga": 0.25, "N": 0.32}}, "isotopes": {"⁶⁹Ga": {"I": "3/2", "γ/2π_MHz/T": 10.248, "Q_barn": 0.171, "natural_abundance_percent": 60.108, "tests_on_radicals": {"with s-like spin": {"all_electron_a_in_HSE06_MHz": 1783, "VASP's_error_percent": {"HSE06": -1, "r²SCAN": -3, "PBEsol": 0}}, "with pure p spin": {"all_electron_a_in_HSE06_MHz": -310, "VASP's_error_percent": {"HSE06": 22, "r²SCAN": 31, "PBEsol": 5}}, "VASP's_error_in_b_in_HSE06_percent": -2}}, "²⁷Al": {"I": "5/2", "γ/2π_MHz/T": 11.103, "Q_barn": 0.1466, "natural_abundance_percent": 100.0, "tests_on_radicals": {"with s-like spin": {"all_electron_a_in_HSE06_MHz": 640, "VASP's_error_percent": {"HSE06": -1, "r²SCAN": -5, "PBEsol": 0}}, "with pure p spin": {"all_electron_a_in_HSE06_MHz": -118, "VASP's_error_percent": {"HSE06": 4, "r²SCAN": 11, "PBEsol": -4}}, "VASP's_error_in_b_in_HSE06_percent": 0}}, "¹⁴N": {"I": "1", "γ/2π_MHz/T": 3.078, "Q_barn": 0.02044, "natural_abundance_percent": 99.632, "tests_on_radicals": {"with s-like spin": {"all_electron_a_in_HSE06_MHz": 127, "VASP's_error_percent": {"HSE06": 2, "r²SCAN": 13, "PBEsol": 5}}, "with pure p spin": {"all_electron_a_in_HSE06_MHz": 26.2, "VASP's_error_percent": {"HSE06": 6, "r²SCAN": 67, "PBEsol": 22}}, "VASP's_error_in_b_in_HSE06_percent": 3}}}, "about_the_shells": "No symmetry was imposed on the runs. The approximate point group has those of the crystal's operations that keep the nearby atoms within 0.07 Å (0.2 Å in a flexible network, if its bonds match), and the main spins and their couplings within 15%, in HSE06 or on a mesh if one was run. Spins and tensors are averaged over it, since the supercell and its k-point often have less symmetry than the defect. Where they split like nuclei by more than that, the group found is too low. A shell is the nuclei of one element that lie about as far from the defect's middle and whose principal values match within about 5% of the largest, by symmetry or by chance. Its values are their mean, and its place, neighbours and axis are those of one of them. Only the defect's own atoms, those with the most spin and the most strongly coupled are given, and none that lies nearly as close to the defect's image in the next cell. The values are for one frozen structure, whose spin can be gathered on fewer atoms than ESR finds. A real centre that hops or tunnels between like distortions shows their average, and one on another of the host's sites may differ.", "approximate_point_group": "C1", "shells": [{"nucleus": "⁶⁹Ga", "count": 1, "role": "the defect's own and the one with the most spin in HSE06", "place_Å": "-0.73 0.46 0.32", "neighbours": "3 N at 1.97 to 2.00 Å", "spin_on_each_atom": {"HSE06": 0.266, "DD-PBE0": 0.263, "r²SCAN": 0.267, "PBEsol": 0.244, "PBEsol on the mesh": 0.247}, "spin_in_its_sphere_in_HSE06": {"s": 0.099, "p": 0.09, "d": 0.001}, "isotropic_a_MHz": {"HSE06": 1971, "DD-PBE0": 1967, "r²SCAN": 2045, "PBEsol": 1886, "PBEsol on the mesh": 1956}, "axial_b_MHz": {"HSE06": 55.8, "DD-PBE0": 55.7, "r²SCAN": 56.6, "PBEsol": 49.4, "PBEsol on the mesh": 49.2}, "principal_values_in_HSE06_MHz": [2083, 1917, 1914], "axis_of_b_in_HSE06": "0.92 -0.35 -0.17", "quadrupole_coupling_eQVzz/h_MHz": {"HSE06": 9.9, "DD-PBE0": 9.82, "r²SCAN": 9.66, "PBEsol": 8.33, "PBEsol on the mesh": 7.97}, "η_in_HSE06": 0.93}, {"nucleus": "²⁷Al", "count": 1, "place_Å": "0.78 -0.51 -2.25", "from_the_nearest_atom_with_the_most_spin_Å": 3.13, "neighbours": "3 N at 1.87 to 1.90 Å", "spin_on_each_atom": {"HSE06": 0.143, "DD-PBE0": 0.142, "r²SCAN": 0.144, "PBEsol": 0.136, "PBEsol on the mesh": 0.129}, "spin_in_its_sphere_in_HSE06": {"s": 0.014, "p": 0.026, "d": 0.008}, "isotropic_a_MHz": {"HSE06": 132, "DD-PBE0": 133, "r²SCAN": 141, "PBEsol": 133, "PBEsol on the mesh": 123}, "axial_b_MHz": {"HSE06": 12.1, "DD-PBE0": 12.0, "r²SCAN": 12.5, "PBEsol": 11.1, "PBEsol on the mesh": 10.4}, "principal_values_in_HSE06_MHz": [157, 121, 120], "axis_of_b_in_HSE06": "0.28 -0.27 0.92", "quadrupole_coupling_eQVzz/h_MHz": {"HSE06": 11.7, "DD-PBE0": 11.8, "r²SCAN": 11.2, "PBEsol": 11.5, "PBEsol on the mesh": 11.6}, "η_in_HSE06": 0.24}, {"nucleus": "²⁷Al", "count": 1, "place_Å": "0.78 -2.24 0.21", "from_the_nearest_atom_with_the_most_spin_Å": 3.09, "neighbours": "3 N at 1.88 to 1.91 Å", "spin_on_each_atom": {"HSE06": 0.123, "DD-PBE0": 0.123, "r²SCAN": 0.123, "PBEsol": 0.119, "PBEsol on the mesh": 0.119}, "spin_in_its_sphere_in_HSE06": {"s": 0.012, "p": 0.018, "d": 0.008}, "isotropic_a_MHz": {"HSE06": 112, "DD-PBE0": 113, "r²SCAN": 117, "PBEsol": 114, "PBEsol on the mesh": 114}, "axial_b_MHz": {"HSE06": 9.06, "DD-PBE0": 9.05, "r²SCAN": 9.51, "PBEsol": 8.23, "PBEsol on the mesh": 8.11}, "principal_values_in_HSE06_MHz": [131, 105, 102], "axis_of_b_in_HSE06": "0.34 0.67 -0.66", "quadrupole_coupling_eQVzz/h_MHz": {"HSE06": 9.13, "DD-PBE0": 9.16, "r²SCAN": 8.6, "PBEsol": 9.08, "PBEsol on the mesh": 9.02}, "η_in_HSE06": 0.55}, {"nucleus": "²⁷Al", "count": 1, "caution": "Some of these results are doubtful; see the notes after them.", "place_Å": "2.23 0.41 0.25", "from_the_nearest_atom_with_the_most_spin_Å": 2.96, "neighbours": "3 N at 1.89 to 1.91 Å", "spin_on_each_atom": {"HSE06": 0.083, "DD-PBE0": 0.084, "r²SCAN": 0.079, "PBEsol": 0.086, "PBEsol on the mesh": 0.088}, "spin_in_its_sphere_in_HSE06": {"s": -0.003, "p": 0.004, "d": 0.012}, "isotropic_a_MHz": {"HSE06": -28.4, "DD-PBE0": -27.1, "r²SCAN": -28.0, "PBEsol": -7.62, "PBEsol on the mesh": -1.68}, "axial_b_MHz": {"HSE06": 3.65, "DD-PBE0": 3.61, "r²SCAN": 3.68, "PBEsol": 3.3, "PBEsol on the mesh": 3.51}, "principal_values_in_HSE06_MHz": [-32.8, -31.3, -21.1], "axis_of_b_in_HSE06": "-0.52 0.68 0.52", "quadrupole_coupling_eQVzz/h_MHz": {"HSE06": 10.2, "DD-PBE0": 10.2, "r²SCAN": 9.61, "PBEsol": 9.96, "PBEsol on the mesh": 9.83}, "η_in_HSE06": 0.25, "notes_on_the_results": {"caution": ["Between the one k-point and the mesh, PBEsol differs by over a third in this shell's largest hyperfine coupling, so every method is rough there."]}}, {"nucleus": "¹⁴N", "count": 1, "place_Å": "-0.86 0.47 2.30", "from_the_nearest_atom_with_the_most_spin_Å": 1.99, "neighbours": "3 Al at 1.86 to 1.87 Å and 1 Ga at 1.99 Å", "spin_on_each_atom": {"HSE06": 0.067, "DD-PBE0": 0.068, "r²SCAN": 0.07, "PBEsol": 0.068, "PBEsol on the mesh": 0.067}, "spin_in_its_sphere_in_HSE06": {"s": 0.009, "p": 0.04}, "isotropic_a_MHz": {"HSE06": 25.3, "DD-PBE0": 25.3, "r²SCAN": 27.1, "PBEsol": 24.5, "PBEsol on the mesh": 24.0}, "core's_part_of_a_in_HSE06_MHz": -2.66, "axial_b_MHz": {"HSE06": 3.11, "DD-PBE0": 3.13, "r²SCAN": 3.27, "PBEsol": 3.0, "PBEsol on the mesh": 3.01}, "principal_values_in_HSE06_MHz": [31.6, 22.3, 22.2], "axis_of_b_in_HSE06": "-0.43 0.17 0.89", "quadrupole_coupling_eQVzz/h_MHz": {"HSE06": 0.9, "DD-PBE0": 0.9, "r²SCAN": 0.92, "PBEsol": 0.94, "PBEsol on the mesh": 0.92}, "η_in_HSE06": 0.15}, {"nucleus": "¹⁴N", "count": 1, "place_Å": "-0.85 2.31 -0.34", "from_the_nearest_atom_with_the_most_spin_Å": 1.97, "neighbours": "3 Al at 1.86 to 1.88 Å and 1 Ga at 1.97 Å", "spin_on_each_atom": {"HSE06": 0.049, "DD-PBE0": 0.05, "r²SCAN": 0.051, "PBEsol": 0.05, "PBEsol on the mesh": 0.05}, "spin_in_its_sphere_in_HSE06": {"s": 0.006, "p": 0.029}, "isotropic_a_MHz": {"HSE06": 18.7, "DD-PBE0": 18.7, "r²SCAN": 20.1, "PBEsol": 18.1, "PBEsol on the mesh": 18.3}, "core's_part_of_a_in_HSE06_MHz": -1.96, "axial_b_MHz": {"HSE06": 2.35, "DD-PBE0": 2.36, "r²SCAN": 2.46, "PBEsol": 2.27, "PBEsol on the mesh": 2.28}, "principal_values_in_HSE06_MHz": [23.4, 16.4, 16.3], "axis_of_b_in_HSE06": "-0.49 0.85 -0.18", "quadrupole_coupling_eQVzz/h_MHz": {"HSE06": 1.04, "DD-PBE0": 1.05, "r²SCAN": 1.07, "PBEsol": 1.08, "PBEsol on the mesh": 1.06}, "η_in_HSE06": 0.21}, {"nucleus": "¹⁴N", "count": 1, "place_Å": "0.73 -2.29 -2.85", "from_the_nearest_atom_with_the_most_spin_Å": 4.44, "neighbours": "4 Al at 1.87 to 1.89 Å", "spin_on_each_atom": {"HSE06": 0.041, "DD-PBE0": 0.041, "r²SCAN": 0.042, "PBEsol": 0.04, "PBEsol on the mesh": 0.037}, "spin_in_its_sphere_in_HSE06": {"s": 0.006, "p": 0.023}, "isotropic_a_MHz": {"HSE06": 17.5, "DD-PBE0": 17.5, "r²SCAN": 18.9, "PBEsol": 16.4, "PBEsol on the mesh": 15.6}, "core's_part_of_a_in_HSE06_MHz": -1.44, "axial_b_MHz": {"HSE06": 1.83, "DD-PBE0": 1.83, "r²SCAN": 1.9, "PBEsol": 1.73, "PBEsol on the mesh": 1.59}, "principal_values_in_HSE06_MHz": [21.2, 15.7, 15.6], "axis_of_b_in_HSE06": "0.17 0.55 0.82", "quadrupole_coupling_eQVzz/h_MHz": {"HSE06": 0.15, "DD-PBE0": 0.14, "r²SCAN": 0.17, "PBEsol": 0.18, "PBEsol on the mesh": 0.17}, "η_in_HSE06": 0.22}, {"nucleus": "¹⁴N", "count": 1, "place_Å": "2.31 -3.18 -0.32", "from_the_nearest_atom_with_the_most_spin_Å": 4.79, "neighbours": "4 Al at 1.88 to 1.90 Å", "spin_on_each_atom": {"HSE06": 0.042, "DD-PBE0": 0.042, "r²SCAN": 0.043, "PBEsol": 0.041, "PBEsol on the mesh": 0.041}, "spin_in_its_sphere_in_HSE06": {"s": 0.006, "p": 0.022}, "isotropic_a_MHz": {"HSE06": 16.9, "DD-PBE0": 16.9, "r²SCAN": 18.1, "PBEsol": 16.0, "PBEsol on the mesh": 16.6}, "core's_part_of_a_in_HSE06_MHz": -1.39, "axial_b_MHz": {"HSE06": 1.75, "DD-PBE0": 1.76, "r²SCAN": 1.86, "PBEsol": 1.69, "PBEsol on the mesh": 1.67}, "principal_values_in_HSE06_MHz": [20.4, 15.2, 15.1], "axis_of_b_in_HSE06": "-0.41 0.91 -0.08", "quadrupole_coupling_eQVzz/h_MHz": {"HSE06": -0.12, "DD-PBE0": -0.12, "r²SCAN": -0.12, "PBEsol": -0.12, "PBEsol on the mesh": -0.12}, "η_in_HSE06": 0.15}], "agreement_between_methods": {"about": "Each is against HSE06. The overlap is 1 − Σ|s − s′|/Σ(|s| + |s′|) over all atoms, and is 1 where their spins are the same. The counts and the mean are over the shells above that have a principal value of 5 MHz or more in HSE06, and the mean is of the changes' sizes, in the principal value whose axis lies nearest to that of HSE06's largest. DD-PBE0 has nearly HSE06's share of exact exchange in this host, so their agreement is little test.", "DD-PBE0": {"overlap_of_the_atoms'_spins": 1.0, "shells_with_the_same_sign_of_a": "8 of 8", "same_strongest_shell": true, "mean_change_in_the_largest_principal_value_percent": 1}, "r²SCAN": {"overlap_of_the_atoms'_spins": 0.99, "shells_with_the_same_sign_of_a": "8 of 8", "same_strongest_shell": true, "mean_change_in_the_largest_principal_value_percent": 5}, "PBEsol": {"overlap_of_the_atoms'_spins": 0.97, "shells_with_the_same_sign_of_a": "8 of 8", "same_strongest_shell": true, "mean_change_in_the_largest_principal_value_percent": 11}}, "host_crystal": {"space_group": "P6_3mc", "primitive_cell_Å": ["3.1071 0.0000 0.0000", "-1.5536 2.6908 0.0000", "0.0000 0.0000 4.9789"], "supercell_matrix": [[-4, 0, 0], [1, -2, 2], [2, 5, 0]], "nearest_image_Å": 12.4}, "run_times": ["a rough start in PBEsol or PBEsol+U, an HSE06 relaxation, and the couplings in HSE06 and then in the three other methods, and in PBEsol on a mesh, in VASP (159 atoms): 2,178 s on 16 vCPUs (Intel Xeon)."]}